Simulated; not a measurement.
{"series": "added X (15.8 per nm², or 1 for each (1×1) cell of the unreconstructed face), on bare diamond(100), with symmetric dimers (2×1)", "what_changes": "the halogen X", "about": "These values are gathered from the members' own records, and the series may have further members that aren't given here. A pair of members is compared in the methods that have both. The methods disagree on it if two put it in opposite orders, each by more than any stated margin, and it's otherwise too close to tell if one is within that margin. Signs are counted likewise. A percentage is null where the mean size is within the margin. Agreement between methods doesn't show that they're right.", "quantities": [{"quantity": "the mean energy of 1/2 X₂(g) → X(surface), in eV", "methods_and_checks": ["r²SCAN+rVV10, on the lowest structures that a search on learned potentials and DFT's relaxations found. A mean or a change counts from the starting surface. RPBE, rev-vdW-DF2 and HSE06 are single points on the r²SCAN+rVV10 structures and lattice, and of those only rev-vdW-DF2 has dispersion. The cell keeps the untreated lattice, so a modified layer can be strained. Energies have no zero-point, thermal or spin–orbit terms, and none is a barrier. Against measurements, r²SCAN+rVV10 overbound atoms on metals by a mean 12% of their bonds (28% for halogens), where RPBE erred by 5%, and its shifts of levels were off by 38%. Both missed our marks. No binding energy was checked on a semiconductor."], "members": [{"member": "F", "note": "The added atoms lie on the surface, and break none of its back bonds.", "r²SCAN+rVV10": -3.81, "RPBE": -3.24, "rev-vdW-DF2": -3.58, "HSE06": -3.72}, {"member": "Cl", "note": "Back bonds broken in the cell: 32. Added atoms that lie beneath a neighbour: 0. Atoms other than H, N, O, S and halogens that lie over 1.2 Å from the starting places that they best match: 30 C (up to 3.6 Å; 16 lifted by over 1.5 Å, and at most 3.4). With so many moved, another matching of the atoms could give far fewer broken and new bonds. New bonds among the surface's own atoms: 16 C–C.", "r²SCAN+rVV10": -1.07, "RPBE": -0.62, "rev-vdW-DF2": -0.91, "HSE06": -0.75}], "agreement": {"margin": 0.03, "all methods": {"on_each_member's_sign": {"agree": 2, "disagree": 0}, "on_each_pair's_order": {"agree": 1, "disagree": 0}}, "RPBE against r²SCAN+rVV10": {"on_each_member's_sign": {"agree": 2, "disagree": 0}, "on_each_pair's_order": {"agree": 1, "disagree": 0}, "mean_difference": 0.51, "mean_absolute_difference_as_percent_of_the_mean_size": 20.9, "mean_absolute_difference_in_changes_between_members_as_percent_of_their_mean_size": 4.4}, "rev-vdW-DF2 against r²SCAN+rVV10": {"on_each_member's_sign": {"agree": 2, "disagree": 0}, "on_each_pair's_order": {"agree": 1, "disagree": 0}, "mean_difference": 0.195, "mean_absolute_difference_as_percent_of_the_mean_size": 8.0, "mean_absolute_difference_in_changes_between_members_as_percent_of_their_mean_size": 2.6}, "HSE06 against r²SCAN+rVV10": {"on_each_member's_sign": {"agree": 2, "disagree": 0}, "on_each_pair's_order": {"agree": 1, "disagree": 0}, "mean_difference": 0.205, "mean_absolute_difference_as_percent_of_the_mean_size": 8.4, "mean_absolute_difference_in_changes_between_members_as_percent_of_their_mean_size": 8.4}}}, {"quantity": "the rise of the vacuum level over the slab's inside, in eV", "methods_and_checks": [{"for": ["F"], "about": "r²SCAN+rVV10, on the lowest structures that a search on learned potentials and DFT's relaxations found. A mean or a change counts from the starting surface. RPBE, rev-vdW-DF2 and HSE06 are single points on the r²SCAN+rVV10 structures and lattice, and of those only rev-vdW-DF2 has dispersion. The cell keeps the untreated lattice, so a modified layer can be strained. Energies have no zero-point, thermal or spin–orbit terms, and none is a barrier. Against measurements, r²SCAN+rVV10 overbound atoms on metals by a mean 12% of their bonds (28% for halogens), where RPBE erred by 5%, and its shifts of levels were off by 38%. Both missed our marks. No binding energy was checked on a semiconductor."}, {"for": ["Cl"], "about": "r²SCAN+rVV10, on the lowest structures that a search on learned potentials and DFT's relaxations found. A mean or a change counts from the starting surface. RPBE, rev-vdW-DF2 and HSE06 are single points on the r²SCAN+rVV10 structures and lattice, and of those only rev-vdW-DF2 has dispersion. The cell keeps the untreated lattice, so a modified layer can be strained. Energies have no zero-point, thermal or spin–orbit terms, and none is a barrier. Against measurements, r²SCAN+rVV10 overbound atoms on metals by a mean 12% of their bonds (28% for halogens), where RPBE erred by 5%, and its shifts of levels were off by 38%. Both missed our marks. No binding energy was checked on a semiconductor. A rebuilt layer's shift of levels depends on the structure that its search ended in, which all the methods share. In 76 such layers a second search moved it by a mean 22% (0.24 eV) in r²SCAN+rVV10, and by up to 2 eV, with a change of sign. It moved 78 plain overlayers' shifts by a mean 4%, and seven of those by 0.05 to 0.5 eV."}], "members": [{"member": "F", "r²SCAN+rVV10": 1.54, "RPBE": 1.37, "rev-vdW-DF2": 1.39, "HSE06": 1.71}, {"member": "Cl", "r²SCAN+rVV10": 0.27, "RPBE": 0.09, "rev-vdW-DF2": -0.09, "HSE06": 0.3}], "agreement": {"margin": 0.03, "all methods": {"on_each_member's_sign": {"agree": 1, "disagree": 1}, "on_each_pair's_order": {"agree": 1, "disagree": 0}}, "RPBE against r²SCAN+rVV10": {"on_each_member's_sign": {"agree": 2, "disagree": 0}, "on_each_pair's_order": {"agree": 1, "disagree": 0}, "mean_difference": -0.175, "mean_absolute_difference_as_percent_of_the_mean_size": 19.3, "mean_absolute_difference_in_changes_between_members_as_percent_of_their_mean_size": 0.8}, "rev-vdW-DF2 against r²SCAN+rVV10": {"on_each_member's_sign": {"agree": 1, "disagree": 1}, "on_each_pair's_order": {"agree": 1, "disagree": 0}, "mean_difference": -0.255, "mean_absolute_difference_as_percent_of_the_mean_size": 28.2, "mean_absolute_difference_in_changes_between_members_as_percent_of_their_mean_size": 16.5}, "HSE06 against r²SCAN+rVV10": {"on_each_member's_sign": {"agree": 2, "disagree": 0}, "on_each_pair's_order": {"agree": 1, "disagree": 0}, "mean_difference": 0.1, "mean_absolute_difference_as_percent_of_the_mean_size": 11.0, "mean_absolute_difference_in_changes_between_members_as_percent_of_their_mean_size": 11.0}}}, {"quantity": "the energy to take off CX₂(g), in eV", "methods_and_checks": ["r²SCAN+rVV10. Each value is one local removal from the lowest structure that a search found, with ligands from within 5 Å. What stays behind was only relaxed, so a value is an upper bound, and can jump by several eV between members with the atom that was within reach and how well its hole heals. All the methods share those structures, so their agreement doesn't make such a jump a trend in etching. None has been checked against a measurement. RPBE, rev-vdW-DF2 and HSE06 are single points on the r²SCAN+rVV10 structures and lattice, and of those only rev-vdW-DF2 has dispersion. The cell keeps the untreated lattice, so a modified layer can be strained. Energies have no zero-point, thermal or spin–orbit terms, and none is a barrier."], "members": [{"member": "F", "note": "Bonds cut: 3 C–C and 1 C–F. It had 1 of its 2 ligands, and took 1 from other atoms.", "r²SCAN+rVV10": 7.65, "RPBE": 6.13, "rev-vdW-DF2": 7.35, "HSE06": 7.6}, {"member": "Cl", "note": "Bonds cut: 2 C–C. It had 2 of its 2 ligands already.", "r²SCAN+rVV10": 6.43, "RPBE": 4.11, "rev-vdW-DF2": 6.0, "HSE06": 5.96}], "agreement": {"margin": 0.03, "all methods": {"on_each_member's_sign": {"agree": 2, "disagree": 0}, "on_each_pair's_order": {"agree": 1, "disagree": 0}}, "RPBE against r²SCAN+rVV10": {"on_each_member's_sign": {"agree": 2, "disagree": 0}, "on_each_pair's_order": {"agree": 1, "disagree": 0}, "mean_difference": -1.92, "mean_absolute_difference_as_percent_of_the_mean_size": 27.3, "mean_absolute_difference_in_changes_between_members_as_percent_of_their_mean_size": 65.6}, "rev-vdW-DF2 against r²SCAN+rVV10": {"on_each_member's_sign": {"agree": 2, "disagree": 0}, "on_each_pair's_order": {"agree": 1, "disagree": 0}, "mean_difference": -0.365, "mean_absolute_difference_as_percent_of_the_mean_size": 5.2, "mean_absolute_difference_in_changes_between_members_as_percent_of_their_mean_size": 10.7}, "HSE06 against r²SCAN+rVV10": {"on_each_member's_sign": {"agree": 2, "disagree": 0}, "on_each_pair's_order": {"agree": 1, "disagree": 0}, "mean_difference": -0.26, "mean_absolute_difference_as_percent_of_the_mean_size": 3.7, "mean_absolute_difference_in_changes_between_members_as_percent_of_their_mean_size": 34.4}}}, {"quantity": "the energy to take off CX₄(g), in eV", "methods_and_checks": ["r²SCAN+rVV10. Each value is one local removal from the lowest structure that a search found, with ligands from within 5 Å. What stays behind was only relaxed, so a value is an upper bound, and can jump by several eV between members with the atom that was within reach and how well its hole heals. All the methods share those structures, so their agreement doesn't make such a jump a trend in etching. None has been checked against a measurement. RPBE, rev-vdW-DF2 and HSE06 are single points on the r²SCAN+rVV10 structures and lattice, and of those only rev-vdW-DF2 has dispersion. The cell keeps the untreated lattice, so a modified layer can be strained. Energies have no zero-point, thermal or spin–orbit terms, and none is a barrier."], "members": [{"member": "F", "note": "Bonds cut: 3 C–F and 3 C–C. It had 1 of its 4 ligands, and took 3 from other atoms.", "r²SCAN+rVV10": 7.12, "RPBE": 5.45, "rev-vdW-DF2": 7.03, "HSE06": 6.82}, {"member": "Cl", "note": "Bonds cut: 2 C–C and 3 C–Cl. It had 1 of its 4 ligands, and took 3 from other atoms.", "r²SCAN+rVV10": 5.42, "RPBE": 2.35, "rev-vdW-DF2": 5.14, "HSE06": 4.03}], "agreement": {"margin": 0.03, "all methods": {"on_each_member's_sign": {"agree": 2, "disagree": 0}, "on_each_pair's_order": {"agree": 1, "disagree": 0}}, "RPBE against r²SCAN+rVV10": {"on_each_member's_sign": {"agree": 2, "disagree": 0}, "on_each_pair's_order": {"agree": 1, "disagree": 0}, "mean_difference": -2.37, "mean_absolute_difference_as_percent_of_the_mean_size": 37.8, "mean_absolute_difference_in_changes_between_members_as_percent_of_their_mean_size": 82.4}, "rev-vdW-DF2 against r²SCAN+rVV10": {"on_each_member's_sign": {"agree": 2, "disagree": 0}, "on_each_pair's_order": {"agree": 1, "disagree": 0}, "mean_difference": -0.185, "mean_absolute_difference_as_percent_of_the_mean_size": 3.0, "mean_absolute_difference_in_changes_between_members_as_percent_of_their_mean_size": 11.2}, "HSE06 against r²SCAN+rVV10": {"on_each_member's_sign": {"agree": 2, "disagree": 0}, "on_each_pair's_order": {"agree": 1, "disagree": 0}, "mean_difference": -0.845, "mean_absolute_difference_as_percent_of_the_mean_size": 13.5, "mean_absolute_difference_in_changes_between_members_as_percent_of_their_mean_size": 64.1}}}]}